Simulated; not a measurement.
{"formula": "Y3As2Te", "space_group": "P-3m1", "property": "relaxed structure and formation energy", "method": {"name": "r²SCAN+rVV10", "program": "dft", "known_error": "On compounds with a large volume per atom in our tests, it missed measured formation enthalpies by 0.06 eV per atom and volumes by 1.7% on average. Its competing phases and elements may have used one too. Put on one zero, their energies agreed within 0.13 meV per atom in nine of ten, but about one magnetic run in fifty ended in another state."}, "notes": ["A learned potential took the relaxation's first steps, and DFT finished it. No distortion of lower symmetry was looked for, except any that an order of spins or orbitals brings, so the crystal may be unstable against one.", "The values with spin–orbit coupling rest on a further run, with no atom moved. All the others leave it out.", "The hull is built from a list of measured and predicted phases of these elements, in the same method. Most of those were relaxed by a learned potential and then loosely by DFT, which in a few left the potential's cell as it was.", "In our tests the cohesive energies of 22 transition metals missed by 0.4 eV per atom on average, and a compound carries its elements' errors in proportion.", "The states at the Fermi level are averaged over about 0.1 eV.", "A label such as Y1 counts that element's sites, in the structure's order.", "The formation energy is relative to hcp Y (ferromagnetic in r²SCAN+rVV10, unlike the real metal; the moments lower that metal by about 40 meV per Y atom), grey As and trigonal Te.", "Our list of phases has no other structure of this formula, so none was compared."], "structure": {"cell": {"a": 4.162, "c": 10.361}, "sites": [["Y", "1a", 0, 0, 0], ["Y", "2d", "1/3", "2/3", 0.3051], ["As", "2d", "1/3", "2/3", 0.8398], ["Te", "1b", 0, 0, 0.5]], "relaxed_in": "r²SCAN+rVV10", "before_relaxation": {"source": "a calculated one from the Open Quantum Materials Database", "space_group": "P-3m1", "cell": {"a": 4.182, "c": 10.403}, "sites": [["Y", "1a", 0, 0, 0], ["Y", "2d", "1/3", "2/3", 0.3051], ["As", "2d", "1/3", "2/3", 0.8399], ["Te", "1b", 0, 0, 0.5]]}}, "values": {"formation_energy_eV_per_atom": -1.81, "energy_above_hull_meV_per_atom": 1, "cohesive_energy_eV_per_atom": 5.42, "band_gap_eV": 0.0, "states_at_fermi_level_per_eV_per_atom": 0.23, "unenhanced_sommerfeld_coefficient_mJ_per_K2_per_mol_of_atoms": 0.53, "density_g_per_cm3": 5.81, "volume_Å3_per_atom": 25.91, "magnetic_order": "none", "formation_energy_with_spin_orbit_eV_per_atom": -1.808, "band_gap_with_spin_orbit_eV": 0.0, "states_at_fermi_level_with_spin_orbit_per_eV_per_atom": 0.23, "dimensions_of_bonding": 3, "is_polar": false, "nearest_neighbours_Å": {"Y–As": 2.83, "Y–Te": 3.14}, "neighbours": {"Y1": "6 As at 2.92 Å [YAs₆ octahedron]", "Y2": "3 As at 2.83 Å and 3 Te at 3.14 Å [YAs₃Te₃ octahedron, angles 83 to 95°]", "As": "6 Y (3 at 2.83 and 3 at 2.92 Å)", "Te": "6 Y at 3.14 Å"}, "shortest_distances_of_other_pairs_Å": {"Y–Y": 3.97}, "lowest_mixture_of_other_formulas": [{"formula": "Y4As3Te", "space_group": "P6_3/mmc", "share_of_atoms": 0.667, "formation_energy_eV_per_atom": -1.823, "structure_is_by_analogy": true}, {"formula": "Y2AsTe", "space_group": "P6_3/mmc", "share_of_atoms": 0.333, "formation_energy_eV_per_atom": -1.787, "structure_is_by_analogy": true}], "energy_above_that_mixture_meV_per_atom": 1}, "notes_on_the_results": {"notes": ["Through its 6 As, Y1 shares edges with 12 Y, and corners with 6 Y (Y–As–Y 177°). Through its 3 As and 3 Te, Y2 shares edges with 12 Y, and corners with 6 Y (Y–As/Te–Y 177 to 180°).", "The relaxed crystal is itself among the listed phases, one from OQMD.", "No lower state came from starting with parallel spins."]}, "run_times": {"relaxation_and_ground_state": ["The learned potential PET-MAD, first guess at the structure, which DFT may not use (6 atoms): 9 s on 4 vCPUs (AMD EPYC).", "r²SCAN+rVV10 single point, 5 runs (6 atoms): from 6 s (72 k-points, spin-polarised) to 15 s (576 k-points) on 4 vCPUs, summing to 46 s.", "r²SCAN+rVV10 relaxation (6 atoms, 243 k-points, 5 steps): 11 s on 4 vCPUs (Intel Xeon 6975P-C).", "r²SCAN+rVV10 single point with band energies (6 atoms, 400 k-points, bands at 192 k-points): 13 s on 4 vCPUs (Intel Xeon 6975P-C).", "r²SCAN+rVV10 single point with density of states (6 atoms, 144 k-points, 1,152-point k-mesh for the density of states): 10 s on 4 vCPUs (Intel Xeon 6975P-C).", "r²SCAN+rVV10+SOC single point with density of states (6 atoms, 144 k-points, 1,152-point k-mesh for the density of states): 3 s on one H100 GPU.", "Together these used 5.9 vCPU-minutes and 3 s of an H100."]}}